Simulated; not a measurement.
{"formula": "C8H10N2O7S", "space_group": "P-1", "property": "Bader charges", "method": {"name": "r²SCAN+rVV10, with Bader's analysis of the density", "program": "our DFT code", "known_error": "In our tests on over 100 crystals, our DFT code's and VASP's mean charges of an element differed by 0.01 e in the median, and by about 0.3 e at most, in perchlorates, where our DFT code's match a calculation with all the electrons."}, "notes": ["Sites are numbered by element in the order of the structure's list, and are given only where an element's atoms differ by 0.05 e or more.", "A Bader charge is not an oxidation state: in a salt it's usually smaller, and in an alloy it also counts how the atoms share the space.", "Our own script averages the atoms' charges, and gives any maximum of the density on a bond between two like atoms of a non-metal or metalloid to those atoms.", "The remaining notes are on the crystal's structure and ground state.", "In a crystal of molecules, the gap in r²SCAN+rVV10 was typically 35 to 45% narrower than by G₀W₀ in our tests."], "structure": {"cell": {"a": 7.123, "b": 8.845, "c": 9.883, "alpha": 82.9, "beta": 71.35, "gamma": 65.45}, "sites": [["C", "2i", 0.0225, 0.2643, 0.0001], ["C", "2i", 0.2006, 0.6933, 0.5977], ["C", "2i", 0.2143, 0.5349, 0.578], ["C", "2i", 0.2303, 0.7942, 0.482], ["C", "2i", 0.2658, 0.4757, 0.4392], ["C", "2i", 0.2774, 0.7366, 0.3444], ["C", "2i", 0.288, 0.3064, 0.4206], ["C", "2i", 0.2974, 0.5787, 0.3225], ["H", "2i", 0.0322, 0.4097, 0.137], ["H", "2i", 0.0522, 0.1015, 0.8567], ["H", "2i", 0.1662, 0.7362, 0.7041], ["H", "2i", 0.1973, 0.3344, 0.6573], ["H", "2i", 0.2189, 0.9173, 0.4982], ["H", "2i", 0.292, 0.1157, 0.8542], ["H", "2i", 0.2573, 0.7262, 0.9934], ["H", "2i", 0.2846, 0.2884, 0.0208], ["H", "2i", 0.3396, 0.5328, 0.2157], ["H", "2i", 0.3548, 0.1469, 0.2786], ["O", "2i", 0.0739, 0.9913, 0.2105], ["O", "2i", 0.1766, 0.4425, 0.6937], ["O", "2i", 0.1881, 0.6807, 0.9447], ["O", "2i", 0.2592, 0.2139, 0.522], ["O", "2i", 0.3414, 0.2622, 0.2862], ["O", "2i", 0.4, 0.7732, 0.069], ["O", "2i", 0.4253, 0.957, 0.2201], ["N", "2i", 0.1279, 0.1566, 0.8934], ["N", "2i", 0.1216, 0.3253, 0.0563], ["S", "2i", 0.294, 0.8743, 0.2013]], "relaxed_in": "r²SCAN+rVV10", "starting_structure": "a measured one from the Crystallography Open Database"}, "values": {"mean_charges_e": {"C": 0.51, "H": 0.44, "O": -1.3, "N": -1.34, "S": 3.38}, "charges_of_unlike_sites_e": {"C1": 2.03, "C2": 0.01, "C3": 0.58, "C4": -0.01, "C5": 0.0, "C6": -0.18, "C7": 1.64, "C8": 0.01, "H1": 0.5, "H2": 0.53, "H3": 0.12, "H4": 0.65, "H5": 0.11, "H6": 0.52, "H7": 0.66, "H8": 0.51, "H9": 0.1, "H10": 0.66, "O1": -1.4, "O2": -1.22, "O3": -1.23, "O4": -1.23, "O5": -1.23, "O6": -1.41, "O7": -1.41}, "mean_basin_volumes_Å3": {"C": 8.6, "H": 3.3, "O": 17.5, "N": 16.2, "S": 5.2}}, "ground_state": {"method": "r²SCAN+rVV10", "program": "our DFT code", "energy_above_hull_meV_per_atom": 144, "magnetic_order": "none"}, "notes_on_the_results": {"notes": ["The basins leave out 2% of the cell, where the density is under 0.001 electrons per bohr³.", "The remaining notes are on the crystal's structure and ground state.", "Its volume ends 5% smaller than in the measured structure from which it began. The calculation leaves out thermal and zero-point expansion."]}, "run_times": {"this_property": ["Our DFT code, r²SCAN+rVV10 single point with Bader charges (56 atoms, 90 k-points): 31 s on 16 vCPUs (AMD EPYC)."]}}